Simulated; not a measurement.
{"formula": "TiNb4In", "space_group": "Cmmm", "property": "electric field gradients and quadrupole couplings", "method": {"name": "r²SCAN", "program": "dft", "known_error": "In our tests on 74 crystals, none a known magnet or with a U, 83 quadrupole couplings lay typically 10% from the measured ones, but small ones can be far off, and in four salts with nearly degenerate d orbitals Fe's Mössbauer splittings were mostly 1.6 to 3 times too large."}, "notes": ["The gradients are for atoms at rest. Vzz is the tensor's principal value of largest size. A coupling is the size of eQVzz/h, for the isotope's tabulated quadrupole moment Q (Stone, IAEA, INDC(NDS)-0833, 2021). A site's number counts its element's sites in the structure's order.", "Spin–orbit coupling is left out, which can move the gradients at and beside In. In our tests it moved some heavy elements' by next to nothing, and Bi's in Bi₂Se₃ by over half.", "The gradients are those of the magnetic state, whose order, uneven filling of the orbitals or slight distortion can give a site a gradient or an asymmetry that the structure's symmetry forbids. Where it makes a site's atoms differ, the largest is given. An NQR line leaves out the hyperfine field of that order, which would split it."], "caution": "Some of these results are doubtful; see the notes after them.", "values": {"sites": {"Ti": {"Vzz_1e21_V_per_m2": 2.79, "asymmetry": 0.48, "isotope": "49Ti", "quadrupole_coupling_size_MHz": 16.7, "highest_NQR_line_MHz": 3.48}, "Nb1": {"Vzz_1e21_V_per_m2": -2.21, "asymmetry": 0.72, "isotope": "93Nb", "quadrupole_coupling_size_MHz": 17.1, "highest_NQR_line_MHz": 2.73}, "Nb2": {"Vzz_1e21_V_per_m2": -5.27, "asymmetry": 0.6, "isotope": "93Nb", "quadrupole_coupling_size_MHz": 40.7, "highest_NQR_line_MHz": 6.59}, "In": {"Vzz_1e21_V_per_m2": 6.91, "asymmetry": 0.19, "Vzz_axis": "along c", "isotope": "115In", "quadrupole_coupling_size_MHz": 129, "highest_NQR_line_MHz": 21.4}}}, "structure": {"cell": {"a": 4.612, "b": 13.853, "c": 3.426}, "sites": [["Ti", "2a", 0, 0, 0], ["Nb", "4i", 0, 0.3239, 0], ["Nb", "4j", 0, 0.162, 0.5], ["In", "2c", 0.5, 0, 0.5]], "relaxed_in": "r²SCAN", "starting_structure": "a calculated one from the Alexandria database"}, "ground_state": {"method": "r²SCAN", "program": "dft", "energy_above_hull_meV_per_atom": 1, "magnetic_order": "antiferromagnetic", "kind_of_order_is_decided_in_this_method": false}, "notes_on_the_results": {"notes": ["By Löwdin's projections, In's p orbital along the axis of Vzz holds 0.79 electrons, and the two across it 0.93 each on average. These counts move charge from anions to cations, so they compare only between sites with like neighbours, and to about 0.03 electron. In our tests an imbalance of under 0.2 electron followed the gradient poorly.", "At Ti, Nb1 and Nb2, a coarser mesh of k-points may change the gradient by up to a quarter, or by 0.04 × 10²¹ V/m² where it is small.", "The remaining notes are on the crystal's structure and ground state.", "The magnetic order is undecided, since the lowest states are too close to rank with confidence. Only some starts reach its moments, and DFT often gives such a metal moments that the real one lacks, so this one's may not be real."]}, "run_times": {"this_property": ["r²SCAN single point with electric field gradients, 2 runs (12 atoms, spin-polarised): 90 s (432 k-points) and 2.6 min (968 k-points) on 16 vCPUs (AMD EPYC).", "r²SCAN single point (12 atoms, 576 k-points, spin-polarised): 2.0 min on 16 vCPUs (AMD EPYC).", "Together these used 98 vCPU-minutes."]}}